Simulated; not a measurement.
{"formula": "Rb5LiO2Se", "space_group": "P4/mmm", "property": "electric field gradients and quadrupole couplings", "method": {"name": "r²SCAN+rVV10", "program": "dft", "known_error": "In our tests on 74 crystals, 83 quadrupole couplings of various elements lay typically 10% from the measured ones, and within 25% four times in five, though small ones can be far off."}, "notes": ["The gradients are for atoms at rest. Vzz is the tensor's principal value of largest size. A coupling is the size of eQVzz/h, for the isotope's tabulated quadrupole moment Q (Stone, IAEA, INDC(NDS)-0833, 2021). A site's number counts its element's sites in the structure's order."], "caution": "The crystal's structure or ground state is in some doubt; see the notes after the results.", "values": {"sites": {"Rb1": {"Vzz_1e21_V_per_m2": -10.4, "asymmetry": 0.0, "isotope": "87Rb", "quadrupole_coupling_size_MHz": 33.5, "highest_NQR_line_MHz": 16.8}, "Rb2": {"Vzz_1e21_V_per_m2": -13.2, "asymmetry": 0.04, "isotope": "87Rb", "quadrupole_coupling_size_MHz": 42.8, "highest_NQR_line_MHz": 21.4}, "Li": {"Vzz_1e21_V_per_m2": -0.85, "asymmetry": 0.0, "Vzz_axis": "along c (towards a neighbouring O)", "isotope": "7Li", "quadrupole_coupling_size_MHz": 0.821, "highest_NQR_line_MHz": 0.411}, "O": {"Vzz_1e21_V_per_m2": -0.39, "asymmetry": 0.0, "isotope": "17O", "quadrupole_coupling_size_MHz": 0.24, "highest_NQR_line_MHz": 0.072}, "Se": {"Vzz_1e21_V_per_m2": -0.155, "asymmetry": 0.0}}}, "structure": {"cell": {"a": 5.435, "c": 9.293}, "sites": [["Rb", "1a", 0, 0, 0], ["Rb", "4i", 0, 0.5, 0.2508], ["Li", "1b", 0, 0, 0.5], ["O", "2g", 0, 0, 0.3101], ["Se", "1c", 0.5, 0.5, 0]], "relaxed_in": "r²SCAN+rVV10", "starting_structure": "a calculated one from the Alexandria database"}, "ground_state": {"method": "r²SCAN+rVV10", "program": "dft", "energy_above_hull_meV_per_atom": 34, "magnetic_order": "none"}, "notes_on_the_results": {"notes": ["The remaining notes are on the crystal's structure and ground state.", "At its size, the gap in r²SCAN+rVV10 is typically 20 to 40% too narrow, by our tests, and can be under half the real one."]}, "run_times": {"this_property": ["r²SCAN+rVV10 single point with electric field gradients (9 atoms, 150 k-points): 11 s on 4 vCPUs (AMD EPYC)."]}}